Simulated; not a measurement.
{"formula": "Hg2CdSeS2", "space_group": "Cmc2_1", "property": "surface energy and band edges", "of": {"face": "(1 1 0)", "terminations": ["Hg2S2, with HgCdSeS at 2.09 Å beneath it as cut", "HgCdSeS, with HgCdSeS at 2.14 Å beneath it as cut"]}, "method": {"name": "r²SCAN+rVV10 on a slab, with HSE06 for the band edges that are marked so", "program": "dft", "known_error": "In our tests on ten faces, ionisation energies were on average 0.4 eV off in HSE06 and 0.8 in r²SCAN, and up to 1.1 and 1.7 too low (MgO), and seven faces' affinities 0.3 and 0.4 eV off on average, and up to 0.9 and 1.2; the surface energy is untested."}, "notes": ["The cut breaks 4.0 Hg–S (2.55 Å), 2.0 Cd–S (2.53 Å) and 2.0 Hg–Se (2.66 Å) bonds per nm², for the two new faces together.", "The slab's two sides differ, so its energy and stress are their means, and any pair of numbers is in the order of the terminations.", "The slab is bare and stoichiometric. A learned potential (PET-OMat) chose its cut and starting positions, from which r²SCAN+rVV10 relaxed it, with its middle held. A reconstruction may have been missed.", "The values leave out spin–orbit coupling."], "caution": "Some of these results are doubtful; see the notes after them.", "values": {"mean_surface_energy_J_per_m2": 0.34, "ionisation_energy_eV": [5.24, 5.75], "electron_affinity_eV": [4.99, 5.5], "ionisation_energy_hse06_eV": [5.55, 6.06], "electron_affinity_hse06_eV": [4.72, 5.23], "mean_tensile_surface_stress_averaged_over_directions_N_per_m": 0.2, "outer_atoms_move_out_from_slab_middle_A": [{"Hg": {"least": -0.3, "greatest": -0.15}, "S": -0.01}, {"Hg": -0.46, "S": 0.13, "Se": 0.21, "Cd": -0.54}]}, "structure": {"cell": {"a": 12.642, "b": 7.3, "c": 6.891}, "sites": [["Hg", "8b", 0.1714, 0.1621, 0], ["Cd", "4a", 0, 0.3235, 0.4831], ["Se", "4a", 0, 0.3321, 0.8667], ["S", "8b", 0.1674, 0.1657, 0.371]], "relaxed_in": "r²SCAN+rVV10", "starting_structure": "a calculated one from the Alexandria database", "slab": {"atoms": 36, "thickness_A": 19.0, "surface_cell": {"a": 6.89, "b": 7.3, "gamma": 90.0}}}, "ground_state": {"method": "r²SCAN+rVV10", "program": "dft", "energy_above_hull_meV_per_atom": 43, "magnetic_order": "none"}, "notes_on_the_results": {"notes": ["Relaxing moves Hg atoms by up to 1.3 Å, so the values are of a face that has rearranged, and may no longer end as it was cut.", "Another cut of this face gives 0.38 J/m².", "The remaining notes are on the crystal's structure and ground state.", "In r²SCAN+rVV10, a gap as narrow as this crystal's is often half the real one, or less."]}, "run_times": {"this_property": ["The learned potential PET-OMat, first guess at the structure, which DFT may not use (12 atoms): 10 s on 4 vCPUs (AMD EPYC).", "The learned potential PET-OMat, screening and relaxations of candidate slabs, 3 runs (at most 128 atoms): from 39 s (1 face) to 3.9 min (12 faces) on 16 vCPUs (Intel Xeon), summing to 5.2 min.", "r²SCAN+rVV10 relaxation in a fixed cell, 3 runs (16 k-points, cell with vacuum): from 5 s (24 atoms, 5 steps) to 6 s (36 atoms, 6 steps) on one H100 GPU, summing to 16 s.", "r²SCAN+rVV10 relaxation in a fixed cell, 4 runs (cell with vacuum): from 32 s (24 atoms, 16 k-points, 5 steps) to 1.7 min (36 atoms, 16 k-points, 7 steps) on 16 vCPUs (AMD EPYC), summing to 4.2 min.", "r²SCAN+rVV10 single point, 6 runs (cell with vacuum): from 17 s (24 atoms, 9 k-points) to 48 s (36 atoms, 20 k-points) on 16 vCPUs, summing to 3.4 min.", "r²SCAN+rVV10 single point, 7 runs: from 21 s (12 atoms, 120 k-points) to 1.7 min (36 atoms, 15 k-points, cell with vacuum) on 4 vCPUs, summing to 6.5 min.", "r²SCAN+rVV10 single point (36 atoms, 20 k-points, cell with vacuum): 4 s on one H100 GPU.", "r²SCAN+rVV10 single point with band energies, 3 runs (36 atoms, 20 k-points, cell with vacuum): from 75 s to 78 s (both of those: bands at 16 k-points) on 16 vCPUs (AMD EPYC), summing to 3.9 min.", "r²SCAN+rVV10 single point with band energies, 2 runs (12 atoms, bands at 1 k-point): 14 s (64 k-points) and 26 s (60 k-points) on 4 vCPUs.", "HSE06 single point (12 atoms, 60 k-points): 43 s on 16 vCPUs (Intel Xeon).", "HSE06 single point with band energies (12 atoms, 60 k-points, bands at 5 k-points): 64 s on 16 vCPUs (AMD EPYC).", "HSE06 single point, 3 runs (24 atoms, 9 k-points, cell with vacuum): 8.1 to 11 min each on 16 vCPUs (AMD EPYC), summing to 28 min.", "Together these used 13 vCPU-hours and 20 s of an H100.", "These runs were for 4 cuts of its faces together."]}}